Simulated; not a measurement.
{"formula": "Co(AsF6)2", "space_group": "P-1", "property": "relaxed structure and formation energy", "method": {"name": "r²SCAN+U+rVV10 (U = 2.3 eV on Co)", "program": "dft", "known_error": "On oxides and halides with a U in our tests, it missed measured formation enthalpies by 0.03 eV per atom and volumes by 2% on average; but in 131 F-rich crystals, r²SCAN+rVV10, mostly without a U, made every volume smaller than the measured one, by 6% on average. Its competing phases and elements may have used one too. Put on one zero, their energies agreed within 0.13 meV per atom in nine of ten, but about one magnetic run in fifty ended in another state."}, "notes": ["The hull is built from a list of measured and predicted phases of these elements, in the same method. Most of those were relaxed by a learned potential and then loosely by DFT, which in a few left the potential's cell as it was.", "The energies of the metals with a U, and of O₂, F₂ and Cl₂, each have a shift that is fitted to measured formation enthalpies.", "In our tests on fluorides of Cr and Co, the method favoured the metal's higher valence by about 0.2 eV per metal atom, which bears on the energy above the hull.", "A label such as F1 counts that element's sites, in the structure's order.", "The formation energy is relative to Co's fitted energy, grey As and F₂'s fitted energy.", "Our list of phases has no other structure of this formula, so none was compared.", "Its gap is called direct or indirect in the zone of the magnetic cell, which is twice as large as the crystal's primitive cell and folds its bands.", "In our tests on five chlorides and bromides, the gap in r²SCAN with a U was up to 1.5 eV too narrow. We have tested no fluoride, whose gap may be several eV too narrow.", "r²SCAN+U+rVV10 can choose the wrong magnetic order, or give one to a crystal that really has none."], "caution": "Some of these results are doubtful; see the notes after them.", "values": {"formation_energy_eV_per_atom": -2.3, "energy_above_hull_meV_per_atom": 0, "band_gap_eV": 4.11, "gap_is_direct": true, "least_direct_gap_eV": 4.11, "density_g_per_cm3": 4.11, "volume_Å3_per_atom": 11.76, "magnetic_order": "antiferromagnetic", "kind_of_order_is_decided_in_this_method": true, "net_moment_μB_per_formula_unit": 0.0, "dimensions_of_bonding": 2, "is_polar": false, "nearest_neighbours_Å": {"As–F": 1.68, "Co–F": 2.04}, "neighbours": {"Co": "6 F (4 at 2.04 and 2 at 2.05 Å) [CoF₆ octahedron]", "As": "6 F at 1.68 to 1.82 Å [AsF₆ octahedron, angles 85 to 96°]", "F1, F4 and F6": "1 As at 1.68 to 1.70 Å", "F2, F3 and F5": "1 As at 1.79 to 1.82 Å and 1 Co at 2.04 to 2.05 Å (As–F–Co 134 to 142°)"}, "lowest_mixture_of_other_formulas": [{"formula": "AsF5", "space_group": "P6_3/mmc", "share_of_atoms": 0.8, "formation_energy_eV_per_atom": -2.223, "structure_is_from": "the Materials Project"}, {"formula": "CoF2", "space_group": "P4_2/mnm", "share_of_atoms": 0.2, "formation_energy_eV_per_atom": -2.341, "structure_is_from": "the Materials Project"}], "energy_above_that_mixture_meV_per_atom": -53}, "structure": {"cell": {"a": 4.825, "b": 5.192, "c": 8.333, "alpha": 74.59, "beta": 89.95, "gamma": 62.34}, "sites": [["Co", "1a", 0, 0, 0], ["As", "2i", 0.2591, 0.5064, 0.7382], ["F", "2i", 0.0196, 0.2719, 0.4316], ["F", "2i", 0.0031, 0.7215, 0.866], ["F", "2i", 0.0756, 0.2699, 0.7962], ["F", "2i", 0.4358, 0.7282, 0.7141], ["F", "2i", 0.4789, 0.7344, 0.0645], ["F", "2i", 0.4843, 0.7369, 0.3586]], "relaxed_in": "r²SCAN+U+rVV10 (U = 2.3 eV on Co)", "before_relaxation": {"source": "a guess, made by putting other elements into another crystal's structure, and relaxing or resizing it with learned potentials", "space_group": "P-1", "cell": {"a": 5.007, "b": 5.256, "c": 8.884, "alpha": 74.8, "beta": 89.83, "gamma": 61.93}, "sites": [["Co", "1a", 0, 0, 0], ["As", "2i", 0.2699, 0.4942, 0.7595], ["F", "2i", 0.0033, 0.2871, 0.3992], ["F", "2i", 0.0249, 0.7093, 0.8815], ["F", "2i", 0.0871, 0.2648, 0.8169], ["F", "2i", 0.4404, 0.7141, 0.7339], ["F", "2i", 0.4692, 0.7456, 0.058], ["F", "2i", 0.488, 0.747, 0.3354]]}}, "notes_on_the_results": {"notes": ["DFT reaches this structure both by itself and after a learned potential has taken the relaxation's first steps. No distortion of lower symmetry was looked for, except any that an order of spins or orbitals brings, so the crystal may be unstable against one.", "The lowest orders that were compared lie within 1 meV per magnetic atom of each other, so in this method the crystal would order only below about 10 K, if at all, unless other pairs of spins couple more strongly.", "Through its 6 F, Co shares corners with 6 As. Through its 6 F, As shares corners with 3 Co.", "The strongest bonds, judged by their lengths, form layers, and the shortest contact between those is F–F at 2.82 Å.", "Occupations of the d shells' natural orbitals, out of 1 for each spin, with U = 2.3 eV on Co: Co, majority 1.00 × 3, 0.99 × 2 and minority 1.00 × 2, 0.07 × 2, 0.03.", "The electrons with a U may settle in several states, and this is the lowest that a search found in this cell."]}, "run_times": {"relaxation_and_ground_state": ["The learned potential PET-OMat, first guess at the structure, which DFT may not use (15 atoms): 15 s on 4 vCPUs (AMD EPYC).", "r²SCAN+U+rVV10 single point, 20 runs (spin-polarised): from 8 s (15 atoms, 60 k-points, light settings) to 17 s (15 atoms, 72 k-points, light settings) on 16 vCPUs (AMD EPYC), summing to 3.9 min.", "r²SCAN+U+rVV10 single point (15 atoms, 60 k-points, light settings): 13 s on 4 vCPUs (AMD EPYC).", "r²SCAN+U+rVV10 search for the lowest filling of the orbitals, 2 runs (15 atoms, 18 k-points, spin-polarised, light settings): 72 to 97 s each on 4 vCPUs (AMD EPYC).", "r²SCAN+U+rVV10 search for the lowest filling of the orbitals (30 atoms, 12 k-points, spin-polarised, light settings): 18 s on 16 vCPUs (AMD EPYC).", "r²SCAN+U+rVV10 relaxation, 7 runs (spin-polarised): from 12 s (15 atoms, 32 k-points, 2 steps) to 63 s (30 atoms, 128 k-points, 2 steps) on 16 vCPUs (AMD EPYC), summing to 3.3 min.", "r²SCAN+U+rVV10 single point with band energies, 2 runs (30 atoms, 128 k-points, spin-polarised): 37 s (bands at 14 k-points) and 53 s (bands at 108 k-points) on 16 vCPUs (AMD EPYC).", "Together these used 2.6 vCPU-hours."]}}